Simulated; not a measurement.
{"subject": "2H-MoS₂ with N on 1.56% of the S sites (5.8×10²⁰ cm⁻³)", "series": ["Dopants on 1.56% of the S sites of 2H-MoS₂ (5.8×10²⁰ cm⁻³)", "N on S in 2H-MoS₂"], "host": {"name": "2H-MoS₂", "space_group": "P6_3/mmc", "conventional_vectors_ang": {"a": [3.173, 0.0, 0.0], "b": [-1.587, 2.748, 0.0], "c": [0.0, 0.0, 12.436]}, "about": "Its lattice was relaxed beforehand in our DFT code, with r²SCAN+rVV10. It's the bulk layered crystal, and not a monolayer. Where the cell has several layers, only one holds a dopant.", "conduction_edge_at": "0.53 of the way from Γ to K", "valence_edge_at": "Γ"}, "cell": {"about": "One neutral dopant in a periodic cell with the undoped lattice, so the dopants form an ordered array, all of them substitutional, with no pairs, clusters or compensating defects. It doesn't show whether so much can be dissolved, or how much of it would be active in a real sample. In particular, one neutral dopant can't form a negative DX centre by taking another's electron.", "formula": "Mo32S63N", "nearest_dopants_apart_ang": 12.4, "vectors_ang": [[0.0, 0.0, -12.436], [6.346, -10.992, 0.0], [-6.346, -10.992, 0.0]]}, "structure": {"method": "r²SCAN+rVV10 in VASP 6.6.1 (our patched build), on a k-mesh of 3×3×3, through Γ, with our own optimiser. PBEsol first relaxed 6 starts with no symmetry in a cell of 72 atoms: the dopant on its site, with its neighbours moved out or in, with a bond broken in either of two ways, and shaken. r²SCAN+rVV10 then relaxed the lowest few there, each with the symmetry that it nearly had, and the best once more with no symmetry and a bond stretched. The lowest, and up to three others that might be lower at this concentration, were then relaxed in this cell. A form with less symmetry is taken only if it's lower by about 0.03 eV. In r²SCAN+rVV10, a dopant whose valence differs from the replaced atom's began with a moment, and unless one is given lost it, or was lower without it. A hybrid's own relaxation, which wasn't run, might trap a carrier that this leaves free.", "site": "S site, beside 3 Mo", "point_group": "3m", "keeps_the_site's_symmetry": true, "dopant's_move_ang": 0.58, "bonds_ang": ["Mo 2.009", "Mo 2.009", "Mo 2.009"], "the_replaced_atom's_bonds_ang": ["Mo 2.405", "Mo 2.405", "Mo 2.405"], "atoms_near_the_dopant_ang": ["N 0.000 0.000 0.000", "Mo 0.000 1.734 1.014", "Mo -1.502 -0.867 1.014", "Mo 1.502 -0.867 1.014", "S 0.000 0.000 2.709", "S -1.561 -2.699 -0.572", "S 1.557 2.701 -0.572", "S 1.561 -2.699 -0.572", "S 3.118 -0.002 -0.572", "S -1.557 2.701 -0.572", "S -3.118 -0.002 -0.572", "Mo 0.000 -3.660 0.975", "Mo 3.170 1.830 0.975", "Mo -3.170 1.830 0.975", "S -1.587 -2.742 2.530", "S 1.581 2.745 2.530", "S 1.587 -2.742 2.530", "S 3.168 -0.003 2.530", "S -1.581 2.745 2.530", "S -3.168 -0.003 2.530", "S 0.000 1.827 -3.669", "S -1.582 -0.914 -3.669", "S 1.582 -0.914 -3.669"]}, "lattice_strain": {"method": "r²SCAN+rVV10 in VASP 6.6.1 (our patched build): the doped cell's stress, less the undoped cell's and corrected for the plane waves' cutoff and the forces left on its atoms, over the host's stiffness. This is the strain that would free the cell, to first order, averaged over the dopant's orientations. It includes the free carriers' own effect. The bands below are at the undoped lattice, and the gap's further change is the undoped host's under this strain, in r²SCAN+rVV10.", "known_error": "Against measured lattices, for 17 dopants in Si, Ge, diamond, GaAs, GaSb and two oxides, the median error in the strain over the dopants' density was 0.25 Å³, or 9%, with every sign right, which passed our check. In those oxides, Nb's in SrTiO₃ was 1% too large, and Sn's in In₂O₃ 37% too small. It has no layered host.", "mean_linear_strain_percent": -0.186, "by_axis_percent": {"across c": -0.074, "along c": -0.409}, "linear_strain_over_the_dopants'_density_ang3": -3.22, "gap's_further_change_eV": -0.021}, "bands": {"method": "Each method is a self-consistent run in VASP 6.6.1 (our patched build) on the structure above, with a Gaussian smearing of 0.08 eV and no spin–orbit coupling. Our own script unfolds its orbitals by projecting them on the host's Bloch states. A doped cell's band edge is where most of the weight of the host's edge state has gone, so the dopant's own states may lie in the gap beyond it. Where the dopant splits degenerate states, an edge or valley is the mean of those that fold onto one k-point of the cell. Changes are from the same cell with no dopant, and an edge's own shift is against the mean potential at the cores of the host's atoms beyond the dopant's neighbours. A share on an atom is that of the weight within all the atoms' spheres. Carriers count as free where over half of their orbital (or 35%, if that gives a whole number of them) lies on the host's few states nearest the edge, or nearly all on its nearest dozen, and the edge itself holds some. Two filled orbitals that share one such state evenly count as one. The plane waves reach 430 eV, with the PAW files Mo_sv, N_GW and S_GW. The undoped host's Fermi surface for that many carriers comes from fine k-meshes of its primitive cell, in the same method, at 0 K, and gives the rigid bands' values. The unfolded band's shift and slope at one pair of k-points then give the values with the dopant, and those with the same carriers in a uniform background in its place. Those points lie away from the array's Bragg planes, on HSE06's surface for the nearest of 0.5, 1, 2 or 3 carriers in the cell. An ordered array also slows an orbital just by mixing in the host's states that it folds nearby, as a random alloy wouldn't. So the slope is divided by that which the same mixture of up to 14 of the nearest would have in the rigid bands. The Fermi level and the edges keep the array's repulsion between those states, except among nearly level ones, whose mean is taken. The optical mass is ne²/ε₀ωp², with ωp unscreened, so a measured plasma edge lies lower by about √ε∞. It has no enhancement by phonons. None of these functionals has the carriers' dynamical screening, which narrows a real doped crystal's gap, and only the hybrid has part of their exchange.", "known_error": "The masses missed our check against measured plasma energies: for 10 pairs of host and dopant, HSE06's median error was 32%, and the meta-GGAs' 19 to 34%. In HSE06, Mo in In₂O₃ got no mass, and counts as a miss. P in Ge was within 1%, Sn in In₂O₃ about 10% too light, C in GaAs 45% too heavy, and Nb in SrTiO₃ 65% too light. Two labs' masses for Al in ZnO themselves differ by a factor of 1.8. The rise of the absorption edge, or of the Fermi level over the valence edge, missed our check: for 10 donors in oxides and GaN, HSE06's was always above the measured one, by a median of 0.24 eV, or 82%, and the meta-GGAs' by 0.23 to 0.29 eV. It had the right order in 39 of the 41 pairs of one lab's samples that differ by over 0.05 eV. The gap's narrowing by carriers missed our check: for Si in β-Ga₂O₃ and Zn in GaAs, HSE06 gave only about 12% of that inferred from measurements, and the meta-GGAs about 5%. In our tests on F in ZnO and Al in Si, a cutoff of 620 eV with finer grids moved the meta-GGAs' change of gap, Fermi level and mass by at most 1%. For Al in 54 atoms of Si, a finer k-mesh moved HSE06's by 3%, 1% and under 1%. The array's shape matters. For 147 dopants in two shapes of cell, scaled to one concentration, r²SCAN's change of gap differed by a median of 0.012 eV (28% of it), and for one in ten by over 0.04 eV, or more than its own size. Between two shapes of cell, for 120 donors and acceptors in r²SCAN, the dopant's effect on the Fermi level differed by a median of 0.006 eV (2% of its depth), and for one in ten by over 0.04 eV (9%). Its effect on the mass differed by under 4% of the mass for nine in ten. ", "r²SCAN, a meta-GGA": {"k_mesh": "4×4×4, shifted off Γ", "spin": "It was run without spin.", "outcome": "Each dopant gives 1 free hole to the host's valence band, or 5.8×10²⁰ cm⁻³.", "undoped_gap_eV": 1.03, "gap_change_eV": -0.087, "conduction_edge": {"shift_eV": 0.044, "weight_kept_percent": 95, "on_the_dopant_percent": 0.1, "split_between": [{"shift_eV": 0.026, "weight_percent": 71}, {"shift_eV": 0.096, "weight_percent": 24}]}, "valence_edge": {"shift_eV": 0.13, "weight_kept_percent": 84, "on_the_dopant_percent": 4.2, "split_between": [{"shift_eV": -0.592, "weight_percent": 14}, {"shift_eV": 0.13, "weight_percent": 84}]}, "next_valleys": [{"band": "conduction", "at": "K", "from_the_edge_when_undoped_eV": 0.065, "change_eV": -0.068}], "free_holes": {"with_the_dopant": {"fermi_level_below_the_valence_edge_eV": 0.231, "fermi_level_below_the_conduction_edge_eV": 1.174, "optical_mass_in_electron_masses": 1.0, "unscreened_plasma_energy_eV": 0.89}, "undoped_in_a_uniform_background": {"gap_change_eV": 0.007, "fermi_level_below_the_valence_edge_eV": 0.32, "optical_mass_in_electron_masses": 0.821, "unscreened_plasma_energy_eV": 0.984}, "undoped_with_rigid_bands": {"fermi_level_below_the_valence_edge_eV": 0.321, "optical_mass_in_electron_masses": 0.818, "optical_mass_by_axis": {"across c": 0.758}, "unscreened_plasma_energy_eV": 0.985, "states_at_the_fermi_level_per_eV_cm3": 2.9e+21}, "rigid_bands'_change_with_spin_orbit_coupling": {"fermi_level's_depth_eV": 0.0, "optical_mass_percent": 0}}, "band_at_the_fermi_surface": {"slope_over_the_undoped_band's": 0.82, "with_only_the_seven_nearest_put_down_to_the_array": 0.74, "with_the_array's_own_slowing": 0.52, "weight_kept_percent": 50, "on_the_dopant_percent": 10.0, "mostly_in_its_shell": "p", "on_the_replaced_atom_when_undoped_percent": 0.5}, "notes": ["The mass with the dopant is rough, and may change much with the cell, since the band keeps only 50% of its weight at the sampled k-points."]}, "TASK, a meta-GGA made for band gaps": {"k_mesh": "4×4×4, shifted off Γ", "spin": "It was run without spin.", "outcome": "Each dopant gives 1 free hole to the host's valence band, or 5.8×10²⁰ cm⁻³.", "undoped_gap_eV": 1.226, "gap_change_eV": -0.099, "conduction_edge": {"shift_eV": 0.04, "weight_kept_percent": 95, "on_the_dopant_percent": 0.1}, "valence_edge": {"shift_eV": 0.14, "weight_kept_percent": 84, "on_the_dopant_percent": 4.2, "split_between": [{"shift_eV": -0.604, "weight_percent": 14}, {"shift_eV": 0.14, "weight_percent": 84}]}, "next_valleys": [{"band": "conduction", "at": "K", "from_the_edge_when_undoped_eV": -0.071, "change_eV": -0.065}], "free_holes": {"with_the_dopant": {"fermi_level_below_the_valence_edge_eV": 0.243, "fermi_level_below_the_conduction_edge_eV": 1.369, "optical_mass_in_electron_masses": 0.938, "unscreened_plasma_energy_eV": 0.921}, "undoped_in_a_uniform_background": {"gap_change_eV": 0.005, "fermi_level_below_the_valence_edge_eV": 0.334, "optical_mass_in_electron_masses": 0.787, "unscreened_plasma_energy_eV": 1.01}, "undoped_with_rigid_bands": {"fermi_level_below_the_valence_edge_eV": 0.335, "optical_mass_in_electron_masses": 0.785, "optical_mass_by_axis": {"across c": 0.726, "along c": 0.936}, "unscreened_plasma_energy_eV": 1.01, "states_at_the_fermi_level_per_eV_cm3": 2.8e+21}}, "band_at_the_fermi_surface": {"slope_over_the_undoped_band's": 0.84, "with_only_the_seven_nearest_put_down_to_the_array": 0.76, "with_the_array's_own_slowing": 0.54, "weight_kept_percent": 50, "on_the_dopant_percent": 10.0, "mostly_in_its_shell": "p", "on_the_replaced_atom_when_undoped_percent": 0.5}, "notes": ["The mass with the dopant is rough, and may change much with the cell, since the band keeps only 50% of its weight at the sampled k-points.", "In this method the undoped conduction band has another state 0.07 eV further into the gap than the edge that is followed, and so a narrower gap than is given."]}, "LAK, a meta-GGA made for gaps and bonding": {"k_mesh": "4×4×4, shifted off Γ", "spin": "It was run without spin.", "outcome": "Each dopant gives 1 free hole to the host's valence band, or 5.8×10²⁰ cm⁻³.", "undoped_gap_eV": 1.081, "gap_change_eV": -0.09, "conduction_edge": {"shift_eV": 0.043, "weight_kept_percent": 95, "on_the_dopant_percent": 0.1, "split_between": [{"shift_eV": 0.025, "weight_percent": 68}, {"shift_eV": 0.088, "weight_percent": 27}]}, "valence_edge": {"shift_eV": 0.133, "weight_kept_percent": 84, "on_the_dopant_percent": 4.0, "split_between": [{"shift_eV": -0.597, "weight_percent": 14}, {"shift_eV": 0.133, "weight_percent": 84}]}, "next_valleys": [{"band": "conduction", "at": "K", "from_the_edge_when_undoped_eV": 0.039, "change_eV": -0.064}], "free_holes": {"with_the_dopant": {"fermi_level_below_the_valence_edge_eV": 0.236, "fermi_level_below_the_conduction_edge_eV": 1.227, "optical_mass_in_electron_masses": 0.977, "unscreened_plasma_energy_eV": 0.902}, "undoped_in_a_uniform_background": {"gap_change_eV": 0.003, "fermi_level_below_the_valence_edge_eV": 0.323, "optical_mass_in_electron_masses": 0.812, "unscreened_plasma_energy_eV": 0.989}, "undoped_with_rigid_bands": {"fermi_level_below_the_valence_edge_eV": 0.324, "optical_mass_in_electron_masses": 0.81, "optical_mass_by_axis": {"across c": 0.758, "along c": 0.939}, "unscreened_plasma_energy_eV": 0.99, "states_at_the_fermi_level_per_eV_cm3": 2.9e+21}}, "band_at_the_fermi_surface": {"slope_over_the_undoped_band's": 0.83, "with_only_the_seven_nearest_put_down_to_the_array": 0.76, "with_the_array's_own_slowing": 0.54, "weight_kept_percent": 51, "on_the_dopant_percent": 9.7, "mostly_in_its_shell": "p", "on_the_replaced_atom_when_undoped_percent": 0.5}, "notes": ["The mass with the dopant is rough, and may change much with the cell, since the band keeps only 51% of its weight at the sampled k-points."]}, "no_result": {"HSE06": "It wasn't run in this cell."}}, "run_times": ["PBEsol relaxation of a doped cell in VASP, 7 runs (72 atoms): 423 to 2,733 s each on 8 vCPUs (AMD EPYC, Intel Xeon).", "r²SCAN+rVV10 relaxation of a doped cell in VASP, 3 runs (72 to 96 atoms): 1,777 to 8,017 s each on 32 vCPUs (AMD EPYC, Intel Xeon).", "r²SCAN bands of the doped cell in VASP (96 atoms): 2,030 s on 32 vCPUs (AMD EPYC).", "r²SCAN+rVV10 stress of the doped cell in VASP (96 atoms): 3,702 s on 32 vCPUs (AMD EPYC).", "r²SCAN+rVV10 stress of the undoped cell in VASP (96 atoms): 2,307 s on 32 vCPUs (AMD EPYC).", "r²SCAN bands of the undoped cell in VASP (96 atoms): 1,429 s on 32 vCPUs (Intel Xeon).", "r²SCAN bands of the undoped cell with carriers in a uniform background in VASP (96 atoms): 1,586 s on 32 vCPUs (AMD EPYC).", "TASK bands of the doped cell in VASP (96 atoms): 1,299 s on 32 vCPUs (Intel Xeon).", "TASK bands of the undoped cell in VASP (96 atoms): 1,545 s on 32 vCPUs (AMD EPYC).", "TASK bands of the undoped cell with carriers in a uniform background in VASP (96 atoms): 1,557 s on 32 vCPUs (AMD EPYC).", "LAK bands of the doped cell in VASP (96 atoms): 1,838 s on 32 vCPUs (AMD EPYC).", "LAK bands of the undoped cell in VASP (96 atoms): 1,701 s on 32 vCPUs (AMD EPYC).", "LAK bands of the undoped cell with carriers in a uniform background in VASP (96 atoms): 1,369 s on 32 vCPUs (AMD EPYC)."]}